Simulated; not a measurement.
{"formula": "RuRh4In5", "space_group": "P4/mmm", "property": "electric field gradients and quadrupole couplings", "method": {"name": "r²SCAN", "program": "dft", "known_error": "In our tests on 74 crystals, 83 quadrupole couplings of various elements lay typically 10% from the measured ones, and within 25% four times in five, though small ones can be far off."}, "notes": ["The gradients are for atoms at rest. Vzz is the tensor's principal value of largest size. A coupling is the size of eQVzz/h, for the isotope's tabulated quadrupole moment Q (Stone, IAEA, INDC(NDS)-0833, 2021). A site's number counts its element's sites in the structure's order.", "Spin–orbit coupling is left out, which can move the gradients at and beside In. In our tests it moved some heavy elements' by next to nothing, and Bi's in Bi₂Se₃ by over half."], "caution": "Some of these results are doubtful; see the notes after them.", "structure": {"cell": {"a": 3.208, "c": 15.963}, "sites": [["Ru", "1a", 0, 0, 0], ["Rh", "2g", 0, 0, 0.2013], ["Rh", "2g", 0, 0, 0.4003], ["In", "1d", 0.5, 0.5, 0.5], ["In", "2h", 0.5, 0.5, 0.0981], ["In", "2h", 0.5, 0.5, 0.299]], "relaxed_in": "r²SCAN", "starting_structure": "a calculated one from the Alexandria database"}, "values": {"sites": {"Ru": {"Vzz_1e21_V_per_m2": 2.92, "asymmetry": 0.0, "isotope": "101Ru", "quadrupole_coupling_size_MHz": 32.5, "highest_NQR_line_MHz": 9.74}, "Rh1": {"Vzz_1e21_V_per_m2": -0.56, "asymmetry": 0.0}, "Rh2": {"Vzz_1e21_V_per_m2": -1.0, "asymmetry": 0.0}, "In1": {"Vzz_1e21_V_per_m2": 0.22, "asymmetry": 0.0, "Vzz_axis": "along c", "isotope": "115In", "quadrupole_coupling_size_MHz": 4.17, "highest_NQR_line_MHz": 0.696}, "In2": {"Vzz_1e21_V_per_m2": 1.08, "asymmetry": 0.0, "Vzz_axis": "along c", "isotope": "115In", "quadrupole_coupling_size_MHz": 20.1, "highest_NQR_line_MHz": 3.34}, "In3": {"Vzz_1e21_V_per_m2": 0.18, "asymmetry": 0.0, "Vzz_axis": "along c", "isotope": "115In", "quadrupole_coupling_size_MHz": 3.4, "highest_NQR_line_MHz": 0.566}}}, "ground_state": {"method": "r²SCAN", "program": "dft", "energy_above_hull_meV_per_atom": 28, "magnetic_order": "none"}, "notes_on_the_results": {"notes": ["At In1, a coarser mesh of k-points changes the gradient by 11%.", "By Löwdin's projections, In1's p orbital along the axis of Vzz holds 0.70 electrons, and the two across it 0.70 each on average; In2's p orbital along the axis of Vzz holds 0.69 electrons, and the two across it 0.70 each on average; In3's p orbital along the axis of Vzz holds 0.70 electrons, and the two across it 0.69 each on average. These counts move charge from anions to cations, so they compare only between sites with like neighbours, and to about 0.03 electron. In our tests an imbalance of under 0.2 electron followed the gradient poorly.", "At Ru, Rh1 and Rh2, a coarser mesh of k-points may change the gradient by up to a quarter, or by 0.04 × 10²¹ V/m² where it is small."]}, "run_times": {"this_property": ["r²SCAN single point with electric field gradients (10 atoms, 2,400 k-points): 18 s on 16 vCPUs (AMD EPYC).", "r²SCAN single point with electric field gradients (10 atoms, 1,176 k-points): 21 s on 4 vCPUs (AMD EPYC).", "r²SCAN single point (10 atoms, 512 k-points): 22 s on 4 vCPUs (AMD EPYC).", "Together these used 7.7 vCPU-minutes."]}}